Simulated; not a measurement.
{"formula": "Cs2RbFe(CN)6", "space_group": "P2_1/c", "property": "relaxed structure and formation energy", "method": {"name": "r²SCAN", "program": "dft", "known_error": "On compounds other than oxides and halides in our tests, it missed measured formation enthalpies by 0.06 eV per atom and volumes by 1.6% on average. Its competing phases and elements may have used one too. Put on one zero, their energies agreed within 0.13 meV per atom in nine of ten, but about one magnetic run in fifty ended in another state."}, "notes": ["DFT took every step of the relaxation. No distortion of lower symmetry was looked for, except any that an order of spins or orbitals brings, so the crystal may be unstable against one.", "The hull is built from a list of measured and predicted phases of these elements, in the same method. Most of those were relaxed by a learned potential and then loosely by DFT, which in a few left the potential's cell as it was.", "In our tests the cohesive energies of 22 transition metals missed by 0.4 eV per atom on average, and a compound carries its elements' errors in proportion.", "A label such as C1 counts that element's sites, in the structure's order.", "Our list of phases has no other structure of this formula, so none was compared.", "r²SCAN can choose the wrong magnetic order, or give one to a crystal that really has none."], "caution": "Some of these results are doubtful; see the notes after them.", "values": {"formation_energy_eV_per_atom": -0.195, "energy_above_hull_meV_per_atom": 94, "cohesive_energy_eV_per_atom": 5.27, "band_gap_eV": 0.94, "gap_is_direct": false, "least_direct_gap_eV": 0.97, "density_g_per_cm3": 2.58, "volume_Å3_per_atom": 22.64, "magnetic_order": "ferromagnetic", "kind_of_order_is_decided_in_this_method": false, "net_moment_μB_per_formula_unit": 1.0, "dimensions_of_bonding": 3, "is_polar": false, "nearest_neighbours_Å": {"C–N": 1.17, "Fe–C": 1.91, "Rb–N": 2.95, "Cs–N": 3.22}, "neighbours": {"Cs": "7 N at 3.22 to 3.80 Å [1 more N at 4.30 Å]", "Rb": "6 N (2 at 2.95, 2 at 2.96 and 2 at 3.02 Å) [RbN₆ octahedron, angles 84 to 96°]", "Fe": "6 C (4 at 1.91 and 2 at 1.92 Å) [FeC₆ octahedron]", "C1, C2 and C3": "1 N at 1.17 Å and 1 Fe at 1.91 to 1.92 Å (N–C–Fe 178 to 179°)", "N1": "1 C at 1.17 Å, 1 Rb at 2.95 Å and 3 Cs (1 at 3.28, 1 at 3.74 and 1 at 3.80 Å)", "N2 and N3": "1 C at 1.17 Å, 1 Rb at 2.96 to 3.02 Å and 2 Cs at 3.22 to 3.48 Å"}, "shortest_distances_of_other_pairs_Å": {"Cs–C": 3.56}, "lowest_mixture_of_other_formulas": [{"formula": "RbC2N3", "space_group": "P2_1/c", "share_of_atoms": 0.375, "formation_energy_eV_per_atom": -0.251, "structure_is_from": "the Materials Project"}, {"formula": "Cs2CN2", "space_group": "C2/m", "share_of_atoms": 0.312, "formation_energy_eV_per_atom": -0.566, "structure_is_from": "the Materials Project"}, {"formula": "C", "share_of_atoms": 0.188}, {"formula": "FeN", "space_group": "F-43m", "share_of_atoms": 0.125, "formation_energy_eV_per_atom": -0.15, "structure_is_from": "the Materials Project"}], "energy_above_that_mixture_meV_per_atom": 94}, "structure": {"cell": {"a": 7.829, "b": 8.257, "c": 13.516, "beta": 123.98}, "sites": [["Cs", "4e", 0.2185, 0.0758, 0.743], ["Rb", "2a", 0, 0, 0], ["Fe", "2d", 0.5, 0, 0.5], ["C", "4e", 0.2646, 0.1184, 0.4688], ["C", "4e", 0.3322, 0.6915, 0.9496], ["C", "4e", 0.4227, 0.0269, 0.3395], ["N", "4e", 0.1183, 0.1884, 0.4473], ["N", "4e", 0.228, 0.6937, 0.4187], ["N", "4e", 0.377, 0.0479, 0.2423]], "relaxed_in": "r²SCAN", "before_relaxation": {"source": "a calculated one from the Materials Project", "space_group": "P2_1/c", "cell": {"a": 7.801, "b": 8.25, "c": 13.552, "beta": 124.11}, "sites": [["Cs", "4e", 0.2208, 0.0784, 0.7451], ["Rb", "2a", 0, 0, 0], ["Fe", "2d", 0.5, 0, 0.5], ["C", "4e", 0.2627, 0.1178, 0.4674], ["C", "4e", 0.3335, 0.6923, 0.9508], ["C", "4e", 0.4222, 0.0247, 0.3399], ["N", "4e", 0.1146, 0.1881, 0.4448], ["N", "4e", 0.2298, 0.6914, 0.4202], ["N", "4e", 0.3763, 0.0452, 0.2425]]}}, "notes_on_the_results": {"notes": ["Started from a learned potential's guess instead, DFT ends with 4 of the 32 atoms over 0.15 Å from the places that are given, by up to 0.16 Å for N. That is 9 meV lower for all 32 atoms together.", "The formation energy is relative to bcc Cs, bcc Rb, ferromagnetic bcc Fe, graphite and N₂ molecules.", "The relaxed crystal is itself among the listed phases, one from the Materials Project, and the Materials Project or the COD lists a sample in its space group.", "The magnetic order is undecided, since the lowest states are too close to rank with confidence. The spins lie 7.8 Å or more apart and hardly couple, so they would be paramagnetic at all but the lowest temperatures.", "The gap depends on the order: in r²SCAN and on the same k-points, another state, with opposed spins and no net moment, has a gap that is 0.05 eV wider.", "The band gap is indirect, from the zone-boundary point k = (0.5, 0, 0) to Γ. Both edges of the gap belong to the minority spin. The least direct gap within one spin lies at Γ. Here k is in the reciprocal axes of the conventional cell.", "Without a U, the gap in r²SCAN of a compound with moments on an open d shell can be several times too narrow."]}, "run_times": {"relaxation_and_ground_state": ["The learned potential PET-OMat, first guess at the structure, which DFT may not use (32 atoms): 10 s on 4 vCPUs (Intel Xeon).", "r²SCAN single point, 33 runs: from 8 s (32 atoms, 36 k-points, light settings) to 1.7 min (64 atoms, 36 k-points, spin-polarised) on 16 vCPUs (AMD EPYC), summing to 20 min.", "r²SCAN relaxation, 3 runs (32 atoms, spin-polarised): from 24 s (18 k-points, 4 steps) to 52 s (30 k-points, 6 steps) on 16 vCPUs (AMD EPYC), summing to 1.9 min.", "r²SCAN single point with band energies, 2 runs (32 atoms, 72 k-points, spin-polarised): 41 s (bands at 10 k-points) and 75 s (bands at 78 k-points) on 16 vCPUs (AMD EPYC).", "Together these used 6.4 vCPU-hours."]}}